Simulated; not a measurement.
{"formula": "Sc3HfAs4", "space_group": "Cmmm", "property": "Bader charges", "method": {"name": "r²SCAN, with Bader's analysis of the density", "program": "our DFT code", "known_error": "In our tests on over 100 crystals, our DFT code's and VASP's mean charges of an element differed by 0.01 e in the median, and by about 0.3 e at most, in perchlorates, where our DFT code's match a calculation with all the electrons."}, "notes": ["A Bader charge is not an oxidation state: in a salt it's usually smaller, and in an alloy it also counts how the atoms share the space.", "Our own script averages the atoms' charges, and gives any maximum of the density on a bond between two like atoms of a non-metal or metalloid to those atoms.", "Electrons between the atoms, as in an electride, count as an atom's unless the density has a maximum there.", "The values leave out spin–orbit coupling."], "structure": {"cell": {"a": 7.715, "b": 10.886, "c": 3.85}, "sites": [["Sc", "2a", 0, 0, 0], ["Sc", "4f", 0.25, 0.25, 0.5], ["Hf", "2b", 0.5, 0, 0], ["As", "4h", 0.2517, 0, 0.5], ["As", "4i", 0, 0.2511, 0]], "relaxed_in": "r²SCAN", "starting_structure": "a calculated one from the Alexandria database"}, "values": {"mean_charges_e": {"Sc": 1.65, "Hf": 1.83, "As": -1.7}, "mean_basin_volumes_Å3": {"Sc": 11.0, "Hf": 14.1, "As": 28.6}}, "ground_state": {"method": "r²SCAN", "program": "our DFT code", "energy_above_hull_meV_per_atom": 0, "magnetic_order": "none"}, "run_times": {"this_property": ["Our DFT code, r²SCAN single point with Bader charges (8 atoms, 600 k-points): 41 s on 4 vCPUs (AMD EPYC)."]}}